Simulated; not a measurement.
{"formula": "Na3Li3CdCl8", "space_group": "R-3m", "property": "orbital make-up of the electronic states", "method": {"name": "r²SCAN, with Löwdin's projections of the states", "program": "our DFT code", "known_error": "In our tests on 61 crystals, our DFT code and VASP agreed within 0.05 eV on a centre and 1 point on a share nine times in ten, but another choice of orbitals often changes a share by 10 to 60% of itself, and typically moves a centre by 0.1 eV, or by 0.3 for an early metal's d and 0.7 for a metal's p."}, "notes": ["Our DFT code projects the states on free atoms' orbitals, made orthogonal by Löwdin's method, and our own script averages over energy, so counts and shares are approximate.", "A shell's centre is the mean energy of the middle 80% of its filled states, over all its element's atoms, and its marks are the means around their 10% and 90% points. Its count includes its share of the bonds, so a formally empty shell has one too.", "In our tests against measurement (in arXiv:1505.05245 and arXiv:2007.11150), r²SCAN put the d states of Zn and Cd 1.6 to 3.2 eV too high.", "Energies are from the valence-band top, and states are counted down to −17 eV. A shell may have gaps between its marks, so its centre is a mean and needn't be a level. Weight in a distant band can pull a mark far out, and the centre too.", "The shares of the highest filled and the lowest empty state are means over any states that are degenerate with them. Those within 0.3 eV can differ, since a flatter band nearby can outweigh that state.", "The remaining notes are on the crystal's structure and ground state.", "The gap of a halide in r²SCAN is typically 25 to 35% too narrow, by our tests."], "caution": "Some of these results are doubtful; see the notes after them.", "structure": {"cell": {"a": 7.547, "c": 19.084}, "sites": [["Na", "9d", 0.5, 0, 0.5], ["Li", "9e", 0.5, 0, 0], ["Cd", "3a", 0, 0, 0], ["Cl", "6c", 0, 0, 0.2568], ["Cl", "18h", 0.1658, 0.8342, 0.5902]], "relaxed_in": "r²SCAN", "starting_structure": "a calculated one from the Alexandria database"}, "values": {"filled_shells": {"Cd 4d": {"electrons_per_atom": 10.0, "centre_eV": -6.3, "lower_mark_eV": -6.4, "upper_mark_eV": -5.8}, "Cl 3p": {"electrons_per_atom": 5.7, "centre_eV": -1.26, "lower_mark_eV": -2.4, "upper_mark_eV": -0.4}}, "shares_within_0.3_eV_of_the_valence_band_top_percent": {"Cl 3p": 94, "Cd 4d": 5, "the rest": 1}, "shares_within_0.3_eV_of_the_conduction_band_bottom_percent": {"Cl 3p": 20, "the rest": 80}, "shares_of_the_highest_filled_state_percent": {"Cl 3p": 94, "Cd 4d": 6}, "shares_of_the_lowest_empty_state_percent": {"Cl 3p": 17, "the rest": 83}}, "ground_state": {"method": "r²SCAN", "program": "our DFT code", "energy_above_hull_meV_per_atom": 12, "magnetic_order": "none"}, "notes_on_the_results": {"notes": ["The rest of the states lies in shells that aren't named, such as most elements' outer s, or in no orbital, as between the atoms. At the conduction-band bottom it is so large that the named shells are a poor description. Most metals' empty p shells aren't projected on, so their neighbours' counts and shares take in part of that weight."]}, "run_times": {"this_property": ["Our DFT code, r²SCAN single point with density of states (15 atoms, 4×4×4 k-mesh, 9×9×9 k-mesh for the density of states): 12 s on 16 vCPUs (Intel Xeon)."]}}